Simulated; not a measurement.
{"formula": "Ti4VZn5", "space_group": "Pmmm", "property": "plasma frequency and Fermi velocity", "method": {"name": "r²SCAN", "program": "The DFT code and BoltzTraP2 26.3.1", "known_error": "In our tests on 28 metals, its plasma frequencies missed the measured ones by 13% in the median and were mostly too high, most of all in the magnets Fe and FeSn, at 1.7 and 2.6 times the measured."}, "notes": ["BoltzTraP2 interpolated the bands from 856 irreducible k-points. The sums over the Fermi surface are at 300 K, without spin–orbit coupling. The plasma frequency is Drude's, unscreened. All electrons are taken to have one mean free path λ, which isn't calculated. Correlations that make electrons heavier are left out.", "These are the figures of the magnetic order that is given, and can change much with that order.", "The remaining notes are on the crystal's structure and ground state.", "r²SCAN can give a metal moments that are too large, or that the real one lacks, and can choose the wrong order."], "structure": {"cell": {"a": 2.779, "b": 3.922, "c": 13.783}, "sites": [["Ti", "2q", 0, 0, 0.1953], ["Ti", "2q", 0, 0, 0.3976], ["V", "1a", 0, 0, 0], ["Zn", "1h", 0.5, 0.5, 0.5], ["Zn", "2t", 0.5, 0.5, 0.095], ["Zn", "2t", 0.5, 0.5, 0.2963]], "relaxed_in": "r²SCAN", "starting_structure": "a calculated one from the Alexandria database"}, "values": {"plasma_frequency_eV": 3.1, "rms_fermi_velocity_1e5_m_per_s": 3.24, "resistivity_times_mean_free_path_1e-16_ohm_m2": 18.8, "lowest_plasma_frequency_eV": 2.91, "highest_plasma_frequency_eV": 3.44, "resistivity_times_mean_free_path_along_best_axis_1e-16_ohm_m2": 16.3, "resistivity_times_mean_free_path_along_worst_axis_1e-16_ohm_m2": 21.3}, "ground_state": {"method": "r²SCAN", "program": "dft", "energy_above_hull_meV_per_atom": 25, "magnetic_order": "antiferromagnetic"}, "notes_on_the_results": {"notes": ["The plasma frequency is 3.44 eV along a, 2.93 along b and 2.91 along c, with a root mean square of 3.10. On their own k-mesh, these sums have 0.53 states per eV and atom at the Fermi level.", "The resistivity times λ is 16.3 × 10⁻¹⁶ Ω m² along a, 19.5 along c and 21.3 along b, with a harmonic mean of 18.8.", "The remaining notes are on the crystal's structure and ground state.", "The crystal's relaxation began in space group P4/mmm with 10 atoms in the primitive cell, and didn't keep that symmetry."]}, "run_times": {"this_property": ["r²SCAN single point with band energies, 2 runs (20 atoms, 300 k-points, spin-polarised): 3.1 min (bands at 60 k-points) and 4.1 min (bands at 132 k-points) on 4 vCPUs (Intel Xeon).", "r²SCAN single point with band energies, 6 runs (20 atoms, 300 k-points, spin-polarised): from 88 s (bands at 330 k-points) to 3.0 min (bands at 428 k-points) on 16 vCPUs (Intel Xeon), summing to 12 min.", "BoltzTraP2, band interpolation and Boltzmann transport, 4 runs (20 atoms): from 7 s (22 bands, 60 irreducible k-points) to 14 s (24 bands, 856 irreducible k-points) on 4 vCPUs, summing to 39 s.", "Together these used 3.7 vCPU-hours."]}}